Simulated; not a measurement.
{"formula": "Sr3Ir2Ga9", "space_group": "Immm", "property": "orbital make-up of the electronic states", "method": {"name": "r²SCAN, with Löwdin's projections of the states", "program": "our DFT code", "known_error": "In our tests on 61 crystals, our DFT code and VASP agreed within 0.05 eV on a centre and 1 point on a share nine times in ten, but another choice of orbitals often changes a share by 10 to 60% of itself, and typically moves a centre by 0.1 eV, or by 0.3 for an early metal's d and 0.7 for a metal's p."}, "notes": ["Our DFT code projects the states on free atoms' orbitals, made orthogonal by Löwdin's method, and our own script averages over energy, so counts and shares are approximate.", "A shell's centre is the mean energy of the middle 80% of its filled states, over all its element's atoms, and its marks are the means around their 10% and 90% points. Its count includes its share of the bonds, so a formally empty shell has one too.", "Energies are from the Fermi level, and states are counted down to −12 eV, or −17 for Ga 4s and Ga 4p. A shell may have gaps between its marks, so its centre is a mean and needn't be a level. Weight in a distant band can pull a mark far out, and the centre too.", "Densities of states are of both spins, and are converged to about 5%, except beside narrow peaks and in dips. Those at the Fermi level are averaged over about 0.1 eV, so beside a steep edge they take in its tail.", "The rest of the states lies in shells that aren't named, such as most elements' outer s, or in no orbital, as between the atoms. Most metals' empty p shells aren't projected on, so their neighbours' counts and shares take in part of that weight.", "The empty d shell of Sr is projected on for the shares, and not for the counts.", "The d shell of Sr is wide enough to take in part of the neighbours' states, so its weight at the Fermi level can be too high.", "These states are calculated without spin–orbit coupling, which would split Ir 5d."], "values": {"filled_shells": {"Ir 5d": {"electrons_per_atom": 8.2, "centre_eV": -2.51, "lower_mark_eV": -4.7, "upper_mark_eV": -1.0}, "Ga 4s": {"electrons_per_atom": 1.2, "centre_eV": -6.37, "lower_mark_eV": -9.4, "upper_mark_eV": -1.9}, "Ga 4p": {"electrons_per_atom": 2.3, "centre_eV": -3.12, "lower_mark_eV": -7.6, "upper_mark_eV": -0.6}}, "states_at_the_fermi_level_per_eV_per_atom": 0.3, "mean_states_per_eV_per_atom_in_ranges_from_the_fermi_level": {"−1.5 to 0 eV": 0.51, "−0.3 to 0 eV": 0.36, "0 to 0.3 eV": 0.3, "0 to 1.5 eV": 0.34}, "shares_at_the_fermi_level_percent": {"Ga 4p": 49, "Sr 4d": 19, "Ir 5d": 19, "Ga 4s": 7, "the rest": 5}, "states_at_the_fermi_level_per_eV_per_atom_of_its_element": {"Sr 4d": 0.27, "Ir 5d": 0.4, "Ga 4s": 0.033, "Ga 4p": 0.23}}, "structure": {"cell": {"a": 4.311, "b": 10.441, "c": 12.706}, "sites": [["Sr", "2a", 0, 0, 0], ["Sr", "4i", 0, 0, 0.3181], ["Ir", "4h", 0, 0.2394, 0.5], ["Ga", "2d", 0.5, 0, 0.5], ["Ga", "8l", 0, 0.2859, 0.1145], ["Ga", "8l", 0, 0.3479, 0.3247]], "relaxed_in": "r²SCAN", "starting_structure": "a calculated one from the Alexandria database"}, "ground_state": {"method": "r²SCAN", "program": "our DFT code", "energy_above_hull_meV_per_atom": 91, "magnetic_order": "none"}, "notes_on_the_results": {"notes": ["Within 1.5 eV of the Fermi level the density of states, per eV and atom and averaged over about 0.1 eV, is highest (0.70) at −1.40 eV. Within 1.5 eV of the Fermi level it is lowest (0.29) at +0.10 eV."]}, "run_times": {"this_property": ["Our DFT code, r²SCAN single point with density of states, 2 runs (14 atoms, 9×9×9 k-mesh, 17×17×17 k-mesh for the density of states): 1.8 to 1.9 min each on 16 vCPUs (AMD EPYC).", "Of these, the runs added for the analysis of the shells (methods run: r²SCAN) used 30 vCPU-minutes.", "Of these, the runs added for the analysis of the Fermi level (methods run: r²SCAN) used 29 vCPU-minutes.", "A calculation may also rest on runs that weren't added for it."]}}